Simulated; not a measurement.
{"series": "Responses to fields and strains: ZrO2 with n S on anion sites, in a cell of 32 formula units, stress-free", "what_changes": "the number n", "about": "These values are gathered from the members' own records, and the series may have further members that aren't given here. A pair of members is compared in the methods that have both. The methods disagree on it if two put it in opposite orders, each by more than any stated margin, and it's otherwise too close to tell if one is within that margin. Signs are counted likewise. A percentage is null where the mean size is within the margin. Agreement between methods doesn't show that they're right.", "quantities": [{"quantity": "the polar phase's mean static permittivity", "methods_and_checks": ["DFT, for one domain at 0 K, from structures that the learned potential PET-MAD proposed. Each functional has its own relaxations. Against measurements, the static permittivity of stress-free cells in r²SCAN+rVV10 had errors of −31 to +145% (8 values) in HfO2 and its alloys and −11 to +27% (6 values) in ZrO2 and its alloys."], "members": [{"member": "n = 0 (Zr32O64)", "r²SCAN+rVV10": 25.0, "r²SCAN": 25.8, "PBEsol": 26.4, "LDA": 24.5, "HSE06": 24.8}, {"member": "n = 1 (Zr32O63S)", "r²SCAN+rVV10": 25.5, "r²SCAN": 26.4, "PBEsol": 26.7, "LDA": 24.8, "HSE06": 25.3}, {"member": "n = 2 (Zr32O62S2)", "r²SCAN+rVV10": 26.1, "r²SCAN": 27.0, "PBEsol": 27.2, "LDA": 25.2, "HSE06": 25.8}, {"member": "n = 4 (Zr32O60S4)", "r²SCAN+rVV10": 28.6, "r²SCAN": 29.5, "PBEsol": 29.7, "LDA": 28.0, "HSE06": 28.2}], "agreement": {"margin": 0.3, "all methods": {"on_each_member's_sign": {"agree": 4, "disagree": 0}, "on_each_pair's_order": {"agree": 5, "disagree": 0, "too_close_to_tell": 1}}, "r²SCAN against r²SCAN+rVV10": {"on_each_member's_sign": {"agree": 4, "disagree": 0}, "on_each_pair's_order": {"agree": 6, "disagree": 0}, "mean_difference": 0.875, "mean_absolute_difference_as_percent_of_the_mean_size": 3.3, "mean_absolute_difference_in_changes_between_members_as_percent_of_their_mean_size": 2.6}, "PBEsol against r²SCAN+rVV10": {"on_each_member's_sign": {"agree": 4, "disagree": 0}, "on_each_pair's_order": {"agree": 5, "disagree": 0, "too_close_to_tell": 1}, "mean_difference": 1.2, "mean_absolute_difference_as_percent_of_the_mean_size": 4.6, "mean_absolute_difference_in_changes_between_members_as_percent_of_their_mean_size": 8.8}, "LDA against r²SCAN+rVV10": {"on_each_member's_sign": {"agree": 4, "disagree": 0}, "on_each_pair's_order": {"agree": 5, "disagree": 0, "too_close_to_tell": 1}, "mean_difference": -0.675, "mean_absolute_difference_as_percent_of_the_mean_size": 2.6, "mean_absolute_difference_in_changes_between_members_as_percent_of_their_mean_size": 11.4}, "HSE06 against r²SCAN+rVV10": {"on_each_member's_sign": {"agree": 4, "disagree": 0}, "on_each_pair's_order": {"agree": 6, "disagree": 0}, "mean_difference": -0.275, "mean_absolute_difference_as_percent_of_the_mean_size": 1.0, "mean_absolute_difference_in_changes_between_members_as_percent_of_their_mean_size": 6.1}}}, {"quantity": "the polar phase's e33, in C/m²", "methods_and_checks": ["DFT, for one domain at 0 K, from structures that the learned potential PET-MAD proposed. Each functional has its own relaxations. Signs are for an axis along the polarisation, as counted from the fluorite structure. This quantity wasn't checked against measurements in HfO2 or ZrO2."], "members": [{"member": "n = 0 (Zr32O64)", "r²SCAN+rVV10": -1.66, "r²SCAN": -1.48, "PBEsol": -1.56, "LDA": -1.78, "HSE06": -1.41}, {"member": "n = 1 (Zr32O63S)", "r²SCAN+rVV10": -1.71, "r²SCAN": -1.57, "PBEsol": -1.6, "LDA": -1.8, "HSE06": -1.54}, {"member": "n = 2 (Zr32O62S2)", "r²SCAN+rVV10": -1.74, "r²SCAN": -1.56, "PBEsol": -1.6, "LDA": -1.84, "HSE06": -1.52}, {"member": "n = 4 (Zr32O60S4)", "r²SCAN+rVV10": -1.74, "r²SCAN": -1.6, "PBEsol": -1.69, "LDA": -2.04, "HSE06": -1.6}], "agreement": {"margin": 0.015, "all methods": {"on_each_member's_sign": {"agree": 4, "disagree": 0}, "on_each_pair's_order": {"agree": 4, "disagree": 1, "too_close_to_tell": 1}}, "r²SCAN against r²SCAN+rVV10": {"on_each_member's_sign": {"agree": 4, "disagree": 0}, "on_each_pair's_order": {"agree": 4, "disagree": 0, "too_close_to_tell": 2}, "mean_difference": 0.16, "mean_absolute_difference_as_percent_of_the_mean_size": 9.3, "mean_absolute_difference_in_changes_between_members_as_percent_of_their_mean_size": 59.3}, "PBEsol against r²SCAN+rVV10": {"on_each_member's_sign": {"agree": 4, "disagree": 0}, "on_each_pair's_order": {"agree": 4, "disagree": 0, "too_close_to_tell": 2}, "mean_difference": 0.1, "mean_absolute_difference_as_percent_of_the_mean_size": 5.8, "mean_absolute_difference_in_changes_between_members_as_percent_of_their_mean_size": 103.7}, "LDA against r²SCAN+rVV10": {"on_each_member's_sign": {"agree": 4, "disagree": 0}, "on_each_pair's_order": {"agree": 5, "disagree": 0, "too_close_to_tell": 1}, "mean_difference": -0.153, "mean_absolute_difference_as_percent_of_the_mean_size": 8.9, "mean_absolute_difference_in_changes_between_members_as_percent_of_their_mean_size": 240.7}, "HSE06 against r²SCAN+rVV10": {"on_each_member's_sign": {"agree": 4, "disagree": 0}, "on_each_pair's_order": {"agree": 4, "disagree": 1, "too_close_to_tell": 1}, "mean_difference": 0.195, "mean_absolute_difference_as_percent_of_the_mean_size": 11.4, "mean_absolute_difference_in_changes_between_members_as_percent_of_their_mean_size": 140.7}}}, {"quantity": "the polar phase's d33 with its plane clamped, in pm/V", "methods_and_checks": ["DFT, for one domain at 0 K, from structures that the learned potential PET-MAD proposed. Each functional has its own relaxations. Signs are for an axis along the polarisation, as counted from the fluorite structure. This quantity wasn't checked against measurements in HfO2 or ZrO2."], "members": [{"member": "n = 0 (Zr32O64)", "r²SCAN+rVV10": -4.43, "r²SCAN": -3.9, "PBEsol": -4.29, "LDA": -4.76, "HSE06": -3.56}, {"member": "n = 1 (Zr32O63S)", "r²SCAN+rVV10": -4.83, "r²SCAN": -4.37, "PBEsol": -4.64, "LDA": -5.08, "HSE06": -4.11}, {"member": "n = 2 (Zr32O62S2)", "r²SCAN+rVV10": -5.21, "r²SCAN": -4.62, "PBEsol": -4.92, "LDA": -5.51, "HSE06": -4.3}, {"member": "n = 4 (Zr32O60S4)", "r²SCAN+rVV10": -5.55, "r²SCAN": -5.12, "PBEsol": -5.74, "LDA": -6.95, "HSE06": -4.94}], "agreement": {"margin": 0.05, "all methods": {"on_each_member's_sign": {"agree": 4, "disagree": 0}, "on_each_pair's_order": {"agree": 6, "disagree": 0}}, "r²SCAN against r²SCAN+rVV10": {"on_each_member's_sign": {"agree": 4, "disagree": 0}, "on_each_pair's_order": {"agree": 6, "disagree": 0}, "mean_difference": 0.502, "mean_absolute_difference_as_percent_of_the_mean_size": 10.0, "mean_absolute_difference_in_changes_between_members_as_percent_of_their_mean_size": 14.7}, "PBEsol against r²SCAN+rVV10": {"on_each_member's_sign": {"agree": 4, "disagree": 0}, "on_each_pair's_order": {"agree": 6, "disagree": 0}, "mean_difference": 0.107, "mean_absolute_difference_as_percent_of_the_mean_size": 4.0, "mean_absolute_difference_in_changes_between_members_as_percent_of_their_mean_size": 39.8}, "LDA against r²SCAN+rVV10": {"on_each_member's_sign": {"agree": 4, "disagree": 0}, "on_each_pair's_order": {"agree": 6, "disagree": 0}, "mean_difference": -0.57, "mean_absolute_difference_as_percent_of_the_mean_size": 11.4, "mean_absolute_difference_in_changes_between_members_as_percent_of_their_mean_size": 93.0}, "HSE06 against r²SCAN+rVV10": {"on_each_member's_sign": {"agree": 4, "disagree": 0}, "on_each_pair's_order": {"agree": 6, "disagree": 0}, "mean_difference": 0.777, "mean_absolute_difference_as_percent_of_the_mean_size": 15.5, "mean_absolute_difference_in_changes_between_members_as_percent_of_their_mean_size": 28.1}}}, {"quantity": "the tetragonal phase's mean static permittivity", "methods_and_checks": ["DFT, for one domain at 0 K, from structures that the learned potential PET-MAD proposed. Each functional has its own relaxations. Against measurements, the static permittivity of stress-free cells in r²SCAN+rVV10 had errors of −31 to +145% (8 values) in HfO2 and its alloys and −11 to +27% (6 values) in ZrO2 and its alloys."], "members": [{"member": "n = 0 (Zr32O64)", "r²SCAN+rVV10": 48.7, "r²SCAN": 56.8, "PBEsol": 51.5, "LDA": 40.2, "HSE06": 52.3}, {"member": "n = 1 (Zr32O63S)", "note": "In r²SCAN+rVV10, r²SCAN, PBEsol and HSE06 the tetragonal cell has distorted with the cell's own period, and only 22 to 78% of the Hf and Zr that could have eight bonds keep them. That can halve its permittivity. The tetragonal phase's atoms moved further after its cell was relaxed, which leaves a stress of 0.4 GPa in PBEsol.", "r²SCAN+rVV10": 51.6, "r²SCAN": 43.9, "PBEsol": 39.7, "LDA": 45.5, "HSE06": 28.6}, {"member": "n = 2 (Zr32O62S2)", "note": "In every method the tetragonal cell has distorted with the cell's own period, and only 38 to 75% of the Hf and Zr that could have eight bonds keep them. That can halve its permittivity.", "r²SCAN+rVV10": 51.4, "r²SCAN": 43.8, "PBEsol": 59.6, "LDA": 64.2, "HSE06": 32.7}, {"member": "n = 4 (Zr32O60S4)", "note": "In every method the tetragonal cell has distorted with the cell's own period, and only 25 to 34% of the Hf and Zr that could have eight bonds keep them. That can halve its permittivity.", "r²SCAN+rVV10": 33.2, "r²SCAN": 34.7, "PBEsol": 34.4, "LDA": 32.1, "HSE06": 33.4}], "agreement": {"margin": 0.4, "all methods": {"on_each_member's_sign": {"agree": 4, "disagree": 0}, "on_each_pair's_order": {"agree": 1, "disagree": 4, "too_close_to_tell": 1}}, "r²SCAN against r²SCAN+rVV10": {"on_each_member's_sign": {"agree": 4, "disagree": 0}, "on_each_pair's_order": {"agree": 3, "disagree": 2, "too_close_to_tell": 1}, "mean_difference": -1.43, "mean_absolute_difference_as_percent_of_the_mean_size": 13.5, "mean_absolute_difference_in_changes_between_members_as_percent_of_their_mean_size": 97.6}, "PBEsol against r²SCAN+rVV10": {"on_each_member's_sign": {"agree": 4, "disagree": 0}, "on_each_pair's_order": {"agree": 4, "disagree": 1, "too_close_to_tell": 1}, "mean_difference": 0.075, "mean_absolute_difference_as_percent_of_the_mean_size": 13.0, "mean_absolute_difference_in_changes_between_members_as_percent_of_their_mean_size": 106.9}, "LDA against r²SCAN+rVV10": {"on_each_member's_sign": {"agree": 4, "disagree": 0}, "on_each_pair's_order": {"agree": 5, "disagree": 0, "too_close_to_tell": 1}, "mean_difference": -0.725, "mean_absolute_difference_as_percent_of_the_mean_size": 15.4, "mean_absolute_difference_in_changes_between_members_as_percent_of_their_mean_size": 119.0}, "HSE06 against r²SCAN+rVV10": {"on_each_member's_sign": {"agree": 4, "disagree": 0}, "on_each_pair's_order": {"agree": 1, "disagree": 4, "too_close_to_tell": 1}, "mean_difference": -9.48, "mean_absolute_difference_as_percent_of_the_mean_size": 24.6, "mean_absolute_difference_in_changes_between_members_as_percent_of_their_mean_size": 170.5}}}, {"quantity": "the monoclinic phase's mean static permittivity", "methods_and_checks": ["DFT, for one domain at 0 K, from structures that the learned potential PET-MAD proposed. Each functional has its own relaxations. Against measurements, the static permittivity of stress-free cells in r²SCAN+rVV10 had errors of −31 to +145% (8 values) in HfO2 and its alloys and −11 to +27% (6 values) in ZrO2 and its alloys."], "members": [{"member": "n = 0 (Zr32O64)", "r²SCAN+rVV10": 19.8, "r²SCAN": 20.1, "PBEsol": 20.6, "LDA": 19.5, "HSE06": 19.2}, {"member": "n = 1 (Zr32O63S)", "r²SCAN+rVV10": 20.6, "r²SCAN": 21.1, "PBEsol": 21.6, "LDA": 20.3, "HSE06": 20.1}, {"member": "n = 2 (Zr32O62S2)", "r²SCAN+rVV10": 21.2, "r²SCAN": 21.6, "PBEsol": 22.1, "LDA": 20.8, "HSE06": 20.7}, {"member": "n = 4 (Zr32O60S4)", "r²SCAN+rVV10": 22.2, "r²SCAN": 22.9, "PBEsol": 23.3, "LDA": 21.8, "HSE06": 22.0}], "agreement": {"margin": 0.2, "all methods": {"on_each_member's_sign": {"agree": 4, "disagree": 0}, "on_each_pair's_order": {"agree": 6, "disagree": 0}}, "r²SCAN against r²SCAN+rVV10": {"on_each_member's_sign": {"agree": 4, "disagree": 0}, "on_each_pair's_order": {"agree": 6, "disagree": 0}, "mean_difference": 0.475, "mean_absolute_difference_as_percent_of_the_mean_size": 2.3, "mean_absolute_difference_in_changes_between_members_as_percent_of_their_mean_size": 16.7}, "PBEsol against r²SCAN+rVV10": {"on_each_member's_sign": {"agree": 4, "disagree": 0}, "on_each_pair's_order": {"agree": 6, "disagree": 0}, "mean_difference": 0.95, "mean_absolute_difference_as_percent_of_the_mean_size": 4.5, "mean_absolute_difference_in_changes_between_members_as_percent_of_their_mean_size": 12.8}, "LDA against r²SCAN+rVV10": {"on_each_member's_sign": {"agree": 4, "disagree": 0}, "on_each_pair's_order": {"agree": 6, "disagree": 0}, "mean_difference": -0.35, "mean_absolute_difference_as_percent_of_the_mean_size": 1.7, "mean_absolute_difference_in_changes_between_members_as_percent_of_their_mean_size": 5.1}, "HSE06 against r²SCAN+rVV10": {"on_each_member's_sign": {"agree": 4, "disagree": 0}, "on_each_pair's_order": {"agree": 6, "disagree": 0}, "mean_difference": -0.45, "mean_absolute_difference_as_percent_of_the_mean_size": 2.1, "mean_absolute_difference_in_changes_between_members_as_percent_of_their_mean_size": 15.4}}}]}